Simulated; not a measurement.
{"formula": "NiCu4Zn4", "space_group": "I4/mmm", "property": "plasma frequency and Fermi velocity", "method": {"name": "r²SCAN", "program": "The DFT code and BoltzTraP2 26.3.1", "known_error": "In our tests on 28 metals, its plasma frequencies missed the measured ones by 13% in the median and were mostly too high, most of all in the magnets Fe and FeSn, at 1.7 and 2.6 times the measured."}, "notes": ["BoltzTraP2 interpolated the bands from 3091 irreducible k-points. The sums over the Fermi surface are at 300 K, without spin–orbit coupling. The plasma frequency is Drude's, unscreened. All electrons are taken to have one mean free path λ, which isn't calculated. Correlations that make electrons heavier are left out."], "structure": {"cell": {"a": 7.668, "c": 3.747}, "sites": [["Ni", "2a", 0, 0, 0], ["Cu", "8h", 0.3355, 0.3355, 0], ["Zn", "8i", 0.3213, 0, 0]], "relaxed_in": "r²SCAN", "starting_structure": "a calculated one from the Alexandria database"}, "values": {"plasma_frequency_eV": 7.58, "rms_fermi_velocity_1e5_m_per_s": 8.88, "resistivity_times_mean_free_path_1e-16_ohm_m2": 7.94, "lowest_plasma_frequency_eV": 7.31, "highest_plasma_frequency_eV": 7.72, "resistivity_times_mean_free_path_along_best_axis_1e-16_ohm_m2": 7.83, "resistivity_times_mean_free_path_along_worst_axis_1e-16_ohm_m2": 8.0}, "ground_state": {"method": "r²SCAN", "program": "dft", "energy_above_hull_meV_per_atom": 43, "magnetic_order": "none"}, "notes_on_the_results": {"notes": ["The plasma frequency is 7.72 eV in the ab plane and 7.31 along c, with a root mean square of 7.58. On their own k-mesh, these sums have 0.34 states per eV and atom at the Fermi level.", "The resistivity times λ is 8.00 × 10⁻¹⁶ Ω m² in the ab plane and 7.83 along c, with a harmonic mean of 7.94.", "The remaining notes are on the crystal's structure and ground state.", "Another structure of this formula, one from Alexandria in space group I4/mmm too but with its atoms arranged differently, lies 10 meV per atom below the crystal."]}, "run_times": {"this_property": ["r²SCAN single point with band energies (9 atoms, 375 k-points, bands at 78 k-points): 25 s on 4 vCPUs (Intel Xeon).", "r²SCAN single point with band energies, 10 runs (9 atoms, 375 k-points): from 10 s (bands at 210 k-points) to 44 s (bands at 1,170 k-points) on 16 vCPUs, summing to 3.6 min.", "BoltzTraP2, band interpolation and Boltzmann transport, 5 runs (9 atoms, 5 bands): from 10 s (78 irreducible k-points) to 84 s (3,091 irreducible k-points) on 4 vCPUs (AMD EPYC), summing to 2.2 min.", "Together these used 68 vCPU-minutes."]}}